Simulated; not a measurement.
{"formula": "CaTaSbO6", "space_group": "P-31c", "property": "relaxed structure and formation energy", "method": {"name": "r²SCAN", "program": "dft", "known_error": "On oxides and halides in our tests, it missed measured formation enthalpies by 0.07 eV per atom and volumes by 1% on average. Its competing phases and elements may have used any of our builds. Put on one zero, their energies agreed within 0.13 meV per atom in nine of ten, but about one magnetic run in fifty ended in another state."}, "notes": ["A learned potential took the relaxation's first steps, and DFT finished it. No distortion of lower symmetry was looked for, except any that an order of spins or orbitals brings, so the crystal may be unstable against one.", "The values with spin–orbit coupling rest on a further run, with no atom moved. All the others leave it out.", "The hull is built from a list of measured and predicted phases of these elements, in the same method. Most of those were relaxed by a learned potential and then loosely by DFT, which in a few left the potential's cell as it was.", "In our tests the cohesive energies of 22 transition metals missed by 0.4 eV per atom on average, and a compound carries its elements' errors in proportion.", "The formation energy is relative to fcc Ca, bcc Ta, rhombohedral Sb and O₂ molecules.", "Our list of phases has no other structure of this formula, so none was compared.", "In a wide-gap oxide of Ti, V, Nb, Ta, Mo or W, the gap in r²SCAN is typically 0 to 15% below the measured edge of absorption, by our tests."], "values": {"formation_energy_eV_per_atom": -2.618, "energy_above_hull_meV_per_atom": 63, "cohesive_energy_eV_per_atom": 5.91, "band_gap_eV": 3.8, "gap_is_direct": false, "least_direct_gap_eV": 3.85, "density_g_per_cm3": 6.05, "volume_Å3_per_atom": 13.39, "magnetic_order": "none", "formation_energy_with_spin_orbit_eV_per_atom": -2.612, "band_gap_with_spin_orbit_eV": 3.79, "least_direct_gap_with_spin_orbit_eV": 3.83, "dimensions_of_bonding": 3, "is_polar": false, "nearest_neighbours_Å": {"Sb–O": 1.99, "Ta–O": 1.99, "Ca–O": 2.41}, "neighbours": {"Ca": "6 O at 2.41 Å [CaO₆ octahedron]", "Ta": "6 O at 1.99 Å [TaO₆ octahedron, angles 80 to 94°]", "Sb": "6 O at 1.99 Å [SbO₆ octahedron, angles 80 to 94°]", "O": "1 Sb at 1.99 Å, 1 Ta at 1.99 Å (Sb–O–Ta 100°) and 1 Ca at 2.41 Å"}, "shortest_distances_of_other_pairs_Å": {"Ta–Sb": 3.05, "Ca–Ta": 3.94, "Ca–Sb": 3.94}, "lowest_mixture_of_other_formulas": [{"formula": "CaSb2O6", "space_group": "P-31m", "share_of_atoms": 0.5, "formation_energy_eV_per_atom": -2.07, "structure_is_from": "the Materials Project"}, {"formula": "CaTa2O6", "space_group": "Pnma", "share_of_atoms": 0.5, "formation_energy_eV_per_atom": -3.29, "structure_is_from": "the Materials Project"}], "energy_above_that_mixture_meV_per_atom": 63}, "structure": {"cell": {"a": 5.287, "c": 9.955}, "sites": [["Ca", "2b", 0, 0, 0], ["Ta", "2c", "1/3", "2/3", 0.25], ["Sb", "2d", "2/3", "1/3", 0.25], ["O", "12i", -0.001, 0.3705, 0.1413]], "relaxed_in": "r²SCAN", "before_relaxation": {"source": "a calculated one from the Alexandria database", "space_group": "P-31c", "cell": {"a": 5.341, "c": 10.112}, "sites": [["Ca", "2b", 0, 0, 0], ["Ta", "2c", "1/3", "2/3", 0.25], ["Sb", "2d", "2/3", "1/3", 0.25], ["O", "12i", 0.0002, 0.371, 0.1416]]}}, "notes_on_the_results": {"notes": ["Through its 6 O, Ca shares corners with 6 Ta and 6 Sb. Through its 6 O, Ta shares edges with 3 Sb, and corners with 6 Ca. Through its 6 O, Sb shares edges with 3 Ta, and corners with 6 Ca.", "No moments survive from a start with parallel spins.", "The band gap is indirect, from a point near k = (0.5, −0.25, 0.45) to Γ. The least direct gap lies at Γ. Here k is in the reciprocal axes of the conventional cell."]}, "run_times": {"relaxation_and_ground_state": ["The learned potential PET-MAD, first guess at the structure, which DFT may not use (18 atoms): 15 s on 4 vCPUs (AMD EPYC).", "r²SCAN single point, 3 runs (18 atoms): from 9 s (32 k-points) to 16 s (196 k-points) on 4 vCPUs (AMD EPYC), summing to 36 s.", "r²SCAN relaxation (18 atoms, 48 k-points, 5 steps): 29 s on 4 vCPUs (AMD EPYC).", "r²SCAN single point with band energies (18 atoms, 48 k-points, bands at 52 k-points): 11 s on 16 vCPUs (AMD EPYC).", "r²SCAN single point with band energies (18 atoms, 48 k-points, bands at 27 k-points): 16 s on 4 vCPUs (AMD EPYC).", "r²SCAN+SOC single point with band energies (18 atoms, 32 k-points, bands at 11 k-points): 10 s on 16 vCPUs (AMD EPYC).", "Together these used 12 vCPU-minutes."]}}